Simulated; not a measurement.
{"step": "CCCHCCHO* + O* → CCCHCCO* + OH*", "face": "Cu(111)", "about": "Part of a network of reactions for the thermal atomic layer deposition of Cu on itself. The slab was cut from the crystal at rev-vdW-DF2's lattice (a = 3.608 Å), and is 6.2 Å thick, with its lowest 50% of atoms held. In rev-vdW-DF2's tests of this slab with Cl, CO and an adatom, a finer k-mesh than the energies' moved an energy of adsorption by up to 0.02 eV (1.4%), a wider cell (where the site was the same) by 0.03 eV (2.2%), and more held layers by 0.04 eV (3.0%), where the percentages are of those energies' mean size.", "method": "Plane-wave PAW DFT in our DFT code. rev-vdW-DF2 made the structures and vibrations, from starts that learned potentials proposed, and r²SCAN+rVV10, optB88-vdW and RPBE are single points on those structures. optB88-vdW is close kin to rev-vdW-DF2, so their agreement shows little, and RPBE has no dispersion, so it binds large fragments too weakly. A star marks what is adsorbed. Each fragment is alone in its cell on a clean face, where a film that grows is crowded and rough. Energies are electronic, with no zero-point energy unless they say so. The slab is Cu64, with its lowest 32 atoms held, in a cell of 0.90 nm² by 22.5 Å, with a dipole correction. Its k-mesh is 2×2 shifted for structures and 4×4 shifted for energies, which are extrapolated from a Gaussian smearing of 0.2 eV. Each energy had a search for lower electronic states. rev-vdW-DF2's also tested for a magnet, and the other methods have spin only where it found one. Wavenumbers are with the slab held still, so by the reduced mass the stretch of a bond to one of its atoms is too low, by up to about half where that atom is much the lighter. Reactants and products are each at their lowest found, and apart, from runs that aren't among those timed here. Atoms count as bonded within 1.22 times the sum of their covalent radii plus 0.1 Å, and hollows of different stacking aren't told apart.", "search": "The learned potential PET-MAD began 18 scans and 40 guesses with the bonds half made, and refined the lowest, which it also tried at 24 other places. Another learned potential climbed from 32 copies of the lowest tops. DFT tried 4 of the lowest paths, and a lower one may exist. Moves between sites and conformers are taken to be faster than the step. One calculator jumped between all these structures, which is the likely cause of any warning on its trajectory's energy.", "known_errors": ["Against 15 barriers of small molecules on Ru, Rh, Ir and NiAl, derived from measurements (three are those of functionals that match molecular beams, one of them RPBE), the mean absolute error was 0.41 eV (46% of the mean size) in rev-vdW-DF2, 0.50 (55%) in r²SCAN+rVV10, 0.35 (39%) in optB88-vdW and 0.16 (18%) in RPBE. On average rev-vdW-DF2 put the 7 from the gas 0.56 eV (77%) too low, the 5 splittings on the surface 0.29 eV (31%) too low and the 3 recombinations 0.28 eV (22%) too high. In rev-vdW-DF2, 29 differences between them of over 0.2 eV (0.87 on average) were 58% off, and 86% had the right sign. So rev-vdW-DF2 missed our pass mark (0.2 eV and 25%, with differences under 50% off and 85% right in sign). RPBE met it. Trends between faces are barely tested. No measured case had a halogen, a precursor or a large ligand, or was on Mo or a silicide.", "A random 162 steps were searched again on PET-MAD alone, about three times as hard and from another seed. In rev-vdW-DF2 its top was over 0.1 eV lower (about 14% of a typical barrier) in 24, and that much higher in 11. Only 10 of the lower ones were converged saddles that lead to the products, and those were at most 0.5 eV lower.", "As a test of the program alone, VASP made r²SCAN+rVV10 single points on the same structures for 1099 steps of smaller fragments without spin. Its barriers differed from our DFT code's by a mean 0.004 eV (0.6% of their mean size), and by at most 0.03."], "outcome": "The top is a saddle that was converged on DFT's forces, with a negative curvature along its mode. DFT relaxations from its two sides gave the structures before and after it. Those could stop at 0.05 eV/Å, so either may be a shelf and no true minimum.", "top_above_the_reactants_eV": {"rev-vdW-DF2": 1.24, "r²SCAN+rVV10": 1.31, "optB88-vdW": 1.32, "RPBE": 1.22, "range": "0.10 eV, 8% of their mean size (0.08 eV without RPBE)"}, "reaction_energy_eV": {"rev-vdW-DF2": -0.02, "r²SCAN+rVV10": 0.05, "optB88-vdW": -0.01, "RPBE": -0.22, "range": "0.27 eV, of values near zero (0.07 eV without RPBE)", "signs": "differ, but only by RPBE's"}, "rates": {"about": "By transition-state theory, at kT/h over the highest in free energy of the top and the two sides, with no tunnelling, diffusion or count of equivalent paths. Where two fragments meet, a constant is per site, and is to be multiplied by both coverages. The adsorbate's atoms vibrate harmonically on a rigid slab, with imaginary modes and those under 50 cm⁻¹ raised to that, which understates the entropy of what is loosely bound.", "°C": [200, 300, 400], "forward": {"rev-vdW-DF2_zero_point_change_to_the_top_eV": -0.18, "rev-vdW-DF2_prefactor_over_the_top_at_300_°C_per_s": "3.1e+13", "log10_rate_constant_per_s": {"rev-vdW-DF2": [2.1, 4.2, 5.6], "r²SCAN+rVV10": [1.4, 3.6, 5.1], "optB88-vdW": [1.2, 3.4, 5.0], "RPBE": [2.3, 4.4, 5.8], "range": [1.1, 1.0, 0.8], "range_without_RPBE": [0.9, 0.8, 0.6]}}, "backward": {"rev-vdW-DF2_zero_point_change_to_the_top_eV": -0.15, "rev-vdW-DF2_prefactor_over_the_top_at_300_°C_per_s": "1.9e+12", "log10_rate_constant_per_s": {"rev-vdW-DF2": [0.5, 2.6, 4.0], "r²SCAN+rVV10": [0.5, 2.6, 4.0], "optB88-vdW": [-0.3, 1.9, 3.4], "RPBE": [-1.4, 1.0, 2.7], "range": [1.9, 1.6, 1.3], "range_without_RPBE": [0.8, 0.7, 0.6]}}}, "in_rev-vdW-DF2": {"apart": {"CCCHCCHO*": "C to 3 Cu; C to 1 Cu; C to 2 Cu; O to 1 Cu", "O*": "O to 3 Cu", "CCCHCCO*": "C to 3 Cu; C to 1 Cu (×2)", "OH*": "O to 3 Cu"}, "along_the_path": {"before": {"eV_against_the_top_on_the_structures_mesh": -1.03, "parting_C6–H7_Å": 1.11, "forming_H7–O9_Å": 3.56, "bonded": "C to 3 Cu; C to 1 Cu (×2); O to 1 Cu; O to 3 Cu"}, "top": {"eV_against_the_top_on_the_structures_mesh": 0.0, "parting_C6–H7_Å": 1.34, "forming_H7–O9_Å": 1.28, "bonded": "C to 3 Cu; C to 2 Cu (×2); O to 3 Cu"}, "after": {"eV_against_the_top_on_the_structures_mesh": -1.11, "parting_C6–H7_Å": 2.9, "forming_H7–O9_Å": 0.97, "bonded": "C to 3 Cu; C to 2 Cu; C to 1 Cu (×2); O to 3 Cu"}}, "at_the_top": {"bonds_to_the_slab_Å": {"C1–Cu(s)": [1.9, 2.11, 2.13], "C2–Cu(s)": [2.17, 2.38], "C5–Cu(s)": [2.01, 2.29], "O9–Cu(s)": [1.94, 1.94, 2.04]}, "own_bonds_Å": {"C1–C2": 1.28, "C2–C3": 1.41, "C3–H4": 1.1, "C3–C5": 1.4, "C5–C6": 1.47, "C6–H7": 1.34, "C6–O8": 1.2}, "bader_charge_e": -1.68, "bader_charges_e": {"C1": -0.28, "C2": -0.41, "C3": 0.02, "H4": 0.08, "C5": -0.26, "C6": 0.83, "H7": 0.36, "O8": -1.04, "O9": -0.99}, "work_function_eV": {"clean": 5.02, "with_it": 5.18}, "d_band_centre_of_the_bonded_atoms_when_clean_eV": -2.44, "largest_move_of_a_slab_atom_Å": 0.16, "wavenumbers_cm-1": "1344i 72 97 124 153 226 238 261 279 312 340 344 380 411 515 542 628 811 878 997 1093 1215 1284 1382 1718 1825 3010", "structure_Å": "C1 0.00 0.00 1.39; C2 1.15 0.40 1.78; C3 2.36 0.84 2.35; H4 2.31 1.46 3.25; C5 3.59 0.44 1.82; C6 4.79 0.91 2.54; H7 5.00 2.17 2.13; O8 5.58 0.37 3.27; O9 5.20 3.09 1.26; Cu(s) 1.38 -0.75 -0.05; Cu(s) 0.08 1.62 0.05; Cu(s) -1.24 -0.68 0.12; Cu(s) 3.92 -0.64 0.16; Cu(s) 2.68 1.59 0.08; Cu(s) 5.26 1.54 -0.06; Cu(s) 3.86 3.83 0.08; Cu(s) 6.57 3.82 0.09"}}, "run_times": ["a search for a fragment's poses with the learned potential PET-MAD (72 atoms): 657 s on 16 vCPUs (AMD EPYC).", "a search for a step's saddles with the learned potential PET-MAD (73 atoms): 817 s on 16 vCPUs (AMD EPYC).", "rev-vdW-DF2 search for a saddle and its ends in our DFT code, with the learned potential PET-MAD choosing the steps, 2 runs (73 atoms): 405 to 758 s each on 16 vCPUs (AMD EPYC).", "rev-vdW-DF2 relaxation of a slab in our DFT code (64 atoms): 33 s on 16 vCPUs (AMD EPYC).", "rev-vdW-DF2 single point on a slab in our DFT code, with a search for lower electronic states, 3 runs (64 to 73 atoms): 61 to 824 s each on 16 vCPUs (AMD EPYC, Intel Xeon).", "r²SCAN+rVV10 single point on a slab in our DFT code, with a search for lower electronic states, 2 runs (64 to 73 atoms): 156 to 161 s each on 16 vCPUs (AMD EPYC).", "optB88-vdW single point on a slab in our DFT code, with a search for lower electronic states, 2 runs (64 to 73 atoms): 51 to 216 s each on 16 vCPUs (AMD EPYC, Intel Xeon).", "RPBE single point on a slab in our DFT code, with a search for lower electronic states, 2 runs (64 to 73 atoms): 42 to 67 s each on 16 vCPUs (AMD EPYC, Intel Xeon).", "searches for saddles and their ends with a learned potential, and not DFT (73 atoms): 7 s on one shared H100.", "rev-vdW-DF2 force constants of an adsorbate by finite differences in our DFT code, 2 runs (73 atoms): 476 to 1,149 s each on 16 vCPUs (Intel Xeon)."]}